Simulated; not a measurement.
{"formula": "SrMnF4", "space_group": "I4_1/a", "property": "surface energy and band edges", "of": {"face": "(1 0 1)", "termination": "F, with Mn at 0.48 Å, F at 0.93 Å, F at 1.23 Å and Sr at 1.73 Å beneath it as cut"}, "method": {"name": "r²SCAN+U (U = 1.7 eV on Mn) on a slab", "program": "dft"}, "notes": ["With a U, the d or f electrons at a face may have several states, and no other was sought.", "The slab is bare and stoichiometric. A learned potential (PET-OMat) chose its cut and starting positions, from which r²SCAN+U relaxed it, with its middle held.", "The remaining notes are on the crystal's structure and ground state.", "In our tests on five chlorides and bromides, the gap in r²SCAN with a U was up to 1.5 eV too narrow. We have tested no fluoride, whose gap may be several eV too narrow.", "r²SCAN+U can choose the wrong magnetic order, or give one to a crystal that really has none."], "caution": "Some of these results are doubtful; see the notes after them.", "structure": {"origin_choice": 2, "cell": {"a": 5.546, "c": 11.447}, "sites": [["Sr", "4a", 0, 0.25, 0.125], ["Mn", "4b", 0, 0.25, 0.625], ["F", "16f", 0.1912, 0.004, 0.7203]], "relaxed_in": "r²SCAN+U (U = 1.7 eV on Mn)", "starting_structure": "a calculated one from the Alexandria database", "slab": {"atoms": 60, "thickness_A": 25.0, "surface_cell": {"a": 5.55, "b": 6.94, "gamma": 113.6}}}, "values": {"surface_energy_J_per_m2": null, "ionisation_energy_eV": null, "electron_affinity_eV": null}, "ground_state": {"method": "r²SCAN+U", "program": "dft", "energy_above_hull_meV_per_atom": 30, "magnetic_order": "antiferromagnetic"}, "notes_on_the_results": {"notes": ["More than 3.5 Å below the face, neighbouring atoms move 0.5 Å against each other as the slab relaxes, so it may no longer be a piece of this crystal. So its figures are unreliable, and none is given as a value.", "The cut breaks 5.7 Mn–F (2.04 Å) and 5.7 Sr–F (2.47 Å) bonds per nm², besides 11.3 Mn–F (2.82 Å) contacts, for the two new faces together."], "on_the_method": {"known_error": "None applies, since it gives no value."}}, "run_times": {"this_property": ["The learned potential PET-OMat, first guess at the structure, which DFT may not use (12 atoms): 12 s on 4 vCPUs (AMD EPYC).", "The learned potential PET-OMat, screening and relaxations of candidate slabs, 3 runs (at most 96 atoms): from 40 s (1 face) to 6.5 min (13 faces) on 16 vCPUs (AMD EPYC), summing to 8.7 min.", "r²SCAN+U relaxation in a fixed cell, 8 runs (9 k-points, spin-polarised, cell with vacuum): from 22 s (24 atoms, 5 steps) to 2.7 min (60 atoms, 8 steps) on 16 vCPUs (AMD EPYC), summing to 11 min.", "r²SCAN+U single point, 9 runs (spin-polarised, cell with vacuum): from 18 s (24 atoms, 16 k-points) to 85 s (60 atoms, 12 k-points) on 16 vCPUs (AMD EPYC), summing to 6.5 min.", "r²SCAN+U single point, 4 runs (spin-polarised): from 19 s (12 atoms, 60 k-points) to 33 s (24 atoms, 9 k-points, cell with vacuum) on 4 vCPUs (AMD EPYC), summing to 1.7 min.", "r²SCAN+U single point with band energies, 4 runs (spin-polarised, cell with vacuum): from 83 s (36 atoms, 16 k-points, bands at 38 k-points) to 3.9 min (60 atoms, 12 k-points, bands at 29 k-points) on 16 vCPUs (AMD EPYC), summing to 11 min.", "r²SCAN+U single point with band energies, 2 runs (12 atoms, bands at 1 k-point, spin-polarised): 10 s (32 k-points) and 13 s (4×4×4 k-mesh) on 4 vCPUs (AMD EPYC).", "HSE06 single point, 3 runs (spin-polarised): from 12 s (12 atoms, 32 k-points) to 84 s (24 atoms, 9 k-points, cell with vacuum) on 16 vCPUs (AMD EPYC), summing to 2.9 min.", "Together these used 11 vCPU-hours.", "These runs were for 4 cuts of its faces together."]}}